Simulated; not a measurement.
{"formula": "CuBr2", "space_group": "C2/m", "property": "lattice thermal conductivity", "of": {"temperature_K": 600}, "method": {"name": "the phonons' Boltzmann equation with three-phonon, four-phonon and isotope scattering but none by spins, and wave-like tunnelling between branches, on forces from r²SCAN+rVV10", "program": "The DFT code, phono3py 4.13 and FourPhonon 1.3, with our own scripts for the force constants", "known_error": "In our tests near 300 K, some in PBEsol, crystals that were too anharmonic for this method or had imaginary modes came out at 0.3 to 4 times the measured value."}, "notes": ["Wavevectors q are in the reciprocal axes of the conventional cell.", "The remaining notes are on the crystal's structure and ground state.", "Without a U, the gap in r²SCAN+rVV10 of a compound with moments on an open d shell can be several times too narrow.", "r²SCAN+rVV10 can choose the wrong magnetic order, or give one to a crystal that really has none."], "caution": "Some of these results are doubtful; see the notes after them.", "structure": {"cell": {"a": 7.095, "b": 3.475, "c": 6.984, "beta": 119.11}, "sites": [["Cu", "2a", 0, 0, 0], ["Br", "4i", 0.2694, 0, 0.7595]], "relaxed_in": "r²SCAN+rVV10", "starting_structure": "a measured one from the Crystallography Open Database"}, "values": {"conductivity_W_per_m_K": null}, "ground_state": {"method": "r²SCAN+rVV10", "program": "dft", "energy_above_hull_meV_per_atom": 0, "magnetic_order": "antiferromagnetic"}, "notes_on_the_results": {"notes": ["The conductivity isn't settled, since in displacements as large as thermal motion's at 600 K the cubic forces are 32.2% of the harmonic ones, and we trust force constants of the lattice at rest only up to 30%. The fitted force constants give no imaginary phonon.", "Its phonons' widths are on average 21.1% of their frequencies, counting none as over 100%, where we trust this perturbation theory only up to 8%. Without four-phonon scattering, whose calculated rates are unsure once they are so high, the mean width would be 4.5%. The solution itself came to 1.22 W/(m K), as a mean over directions. That and the figures below may be far off, and count as no values. In our tests, crystals that were too anharmonic mostly came out at 0.4 to 0.9 times their measured conductivities, but CuI at 4 times. The force constants were fitted to the forces in 76 randomly displaced supercells, without the long-range forces of Born charges, which couldn't be calculated.", "By direction, the solution came to 0.42 W/(m K) along a, 2.96 along b and 0.27 along c, and its principal values are 0.26, 0.44 and 2.96. The lowest lies 8° from c. The lowest isn't settled, since much of it is tunnelling between modes, which this method overestimates across weakly bound layers or chains.", "The forces are those of the antiferromagnetic state that was calculated, at 0 K. Its spins then have less symmetry than the crystal, so the fit averages the force constants over their domains, and misses the harmonic forces by 1.7%. Heat that the spins carry is left out, and so is their scattering of phonons. That scattering would lower the lattice's part, above all where the spins are disordered. In our test at 300 K, MnF₂, MnO and MnTe, and NiO and Fe₂O₃ with a U, came out at 0.7 to 1.4 times their measured conductivities, but Cr₂O₃ at 3.4 times.", "The heat capacity is 1.64 MJ/(m³ K). In displacements as large as classical thermal motion's, the cubic forces are 32% of the harmonic ones. The strongest bonds set that figure, which says little of a loosely held atom. Over all the modes, most of which carry little heat, the phonons' widths are on average 21.1% of their frequencies, and would be 4.5% without four-phonon scattering. Four-phonon collisions make 35% of the scattering of those that carry the heat.", "Half of the heat is carried by phonons below 42 cm⁻¹, and nine tenths below 100, in a spectrum that reaches 247 and whose widest gap runs from 178 to 223. Half is carried by free paths of over 7.5 nm, in modes that hold 1.9% of the heat capacity. Half is carried by phonons that are faster than 2.4 km/s, and half by those that live longer than 3.2 ps. These medians follow whichever modes still carry the heat, so more scattering can raise them.", "By frequency, in steps of 20 cm⁻¹ from zero, the shares of the heat are 14, 32, 14, 12, 19 and 7%, with 3% above 120. By branch, counted from the lowest at each wavevector, the first 6 carry 12, 17, 36, 19, 12 and 2%, and the other 3 together 1%.", "These are the 8 modes with the largest shares of the heat on this mesh of 5,566 wavevectors, each with its number of equivalent wavevectors, its frequency, speed and lifetime, and their joint share: branch 3 at q = (0, 1/23, 0), ×2, 19 cm⁻¹, 4.6 km/s, 58 ps, 3.8%; branch 3 at q = (0, 1/23, 1/11), ×4, 21 cm⁻¹, 4.3 km/s, 30 ps, 3.0%; branch 3 at q = (1/11, 1/23, 0), ×4, 21 cm⁻¹, 4.2 km/s, 21 ps, 2.0%; branch 3 at q = (1/11, 1/23, −1/11), ×4, 21 cm⁻¹, 4.2 km/s, 18 ps, 1.8%; branch 3 at q = (0, 2/23, 1/11), ×4, 39 cm⁻¹, 4.4 km/s, 16 ps, 1.4%; branch 3 at q = (1/11, 2/23, 0), ×4, 39 cm⁻¹, 4.3 km/s, 15 ps, 1.3%; branch 3 at q = (1/11, 2/23, −1/11), ×4, 39 cm⁻¹, 4.3 km/s, 14 ps, 1.2%; branch 3 at q = (0, 2/23, 0), ×2, 38 cm⁻¹, 4.5 km/s, 21 ps, 1.0%. The modes nearest Γ also stand for the longer waves that the mesh misses, so their shares, and those of the lowest frequencies, depend on the mesh. The four-phonon rates are sampled at random, so the lifetime and share of a mode that is scattered mostly that way can be far off.", "It would be 110% higher without four-phonon scattering, the same with one isotope of each element, and 3% lower by relaxation times, which treat every collision as resisting the flow. The rise without four-phonon scattering is more than those collisions' share suggests, partly since it rests on modes with little other scattering, which are sampled coarsely. Tunnelling between modes gives 8% of it, or 0.10 W/(m K), which is left out of the shares of the heat above. Our own correction for the longest sound waves, which phono3py's mesh samples poorly, gives 6% of the conductivity. In grains of 100 nm, whose walls scatter every phonon, it is 1.03 W/(m K), or 84% as much. That includes 0.10 W/(m K) of tunnelling, which was calculated again with the walls' scattering added to the modes' widths. Of the heat in those grains, tunnelling aside, half is carried below 51 cm⁻¹ and nine tenths below 102, and the lowest three branches carry 59%. Tunnelling isn't calculated again for the mean values without four-phonon scattering and with one isotope of each element, but is held at 0.10 W/(m K).", "By the fitted force constants, the lowest optical mode at Γ is 64 cm⁻¹, moving the atoms mostly along a, with 100% of its kinetic energy on Br; and the lowest mode of the waves that double the cell, at q = (0, 0, 1/2), is 19 cm⁻¹, moving the atoms mostly along b, with 71% of its kinetic energy on Br and 29% on Cu. Under 40 cm⁻¹ the fit can be off by tens of cm⁻¹, and can hide a weak instability. A mode can be low because its atoms are heavy, so these shares needn't show which atom is held most loosely.", "At 600 K its phonons are strongly damped. Heat then also shifts their frequencies, which is left out, and can change the value by a third or more.", "A separate calculation of its harmonic spectrum, by frozen waves, found no imaginary mode at its own wavevectors.", "The remaining notes are on the crystal's structure and ground state.", "Learned potentials relaxed some other structures of this formula and put them higher, and DFT didn't calculate them, so one may still be lower.", "A non-collinear magnetic order, of which none was calculated, is likely to be lower.", "In its magnetic order, a distortion strains the crystal by up to 0.2% and shifts atoms by up to 0.01 Å, which is averaged out in the structure that is given."]}, "run_times": {"this_property": ["Drawing of randomly displaced supercells: 1 s on 4 vCPUs (AMD EPYC).", "r²SCAN+rVV10 single point, 80 runs (spin-polarised): from 10 s (36 atoms, 6 k-points) to 2.0 min (60 atoms, 2×2×2 k-mesh) on 16 vCPUs, summing to 31 min.", "PBEsol+U single point, 2 runs (12 atoms, 36 k-points, spin-polarised): 14 s each on 4 vCPUs (AMD EPYC).", "PBEsol+U single point (3 atoms, 3,192 k-points): 15 s on 16 vCPUs (AMD EPYC).", "PBEsol+U search for the lowest filling of the orbitals (12 atoms, 12 k-points, spin-polarised, light settings): 10 s on 4 vCPUs (AMD EPYC).", "PBEsol+U relaxation, 4 runs (12 atoms): from 20 s (140 k-points, 7 steps) to 51 s (72 k-points, spin-polarised, 18 steps) on 16 vCPUs (AMD EPYC), summing to 2.4 min.", "PBEsol+U single point with band energies (3 atoms, 3,192 k-points, bands at 1,588 k-points): 20 s on 16 vCPUs (AMD EPYC).", "phono3py and FourPhonon, phonon Boltzmann transport with three-phonon scattering and randomly sampled four-phonon processes, after a fit of force constants to given forces (3 atoms, 5,566 three-phonon q-points): 6.7 min on 16 vCPUs (AMD EPYC).", "Together these used 11 vCPU-hours."]}}